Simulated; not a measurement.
{"formula": "ZnSe", "space_group": "F-43m", "property": "relaxed structure and ground state", "method": {"name": "RPBE", "program": "dft", "in_general": "The crystal is relaxed with density functional theory in a plane-wave PAW code, using RPBE, a GGA functional, with spin. DFT starts from a learned potential's guess (PET-MAD or PET-OMat) where that lies near the starting structure, and from the starting structure too where the guess goes far. A few collinear magnetic orders are tried wherever a moment survives, and the relaxation keeps the starting symmetry unless such an order lowers it. All this is at 0 K, for perfectly ordered crystals, without zero-point energy, spin–orbit coupling, a Hubbard U or long-range dispersion forces."}, "structure": {"cell": {"a": 5.808}, "sites": [["Zn", "4a", 0, 0, 0], ["Se", "4c", 0.25, 0.25, 0.25]], "relaxed_in": "RPBE", "starting_structure": "a measured one from the Crystallography Open Database", "before_relaxation": {"space_group": "F-43m", "cell": {"a": 5.668}, "sites": [["Zn", "4a", 0, 0, 0], ["Se", "4c", 0.25, 0.25, 0.25]]}}, "values": {"volume_Å3_per_atom": 24.49, "density_g_per_cm3": 4.89, "formation_energy_eV_per_atom": -0.691, "band_gap_eV": 1.17, "least_direct_gap_eV": 1.17, "magnetic_order": "none"}, "measured": ["Measured at an unlisted temperature: a = 5.668 Å (Wyckoff, Crystal Structures, volume 1, 1963; COD 9008857). The relaxed volume is 7.6% larger."], "notes_on_the_results": {"notes": ["Relaxed ZnSe: space group F-43m, 2 atoms in the primitive cell, 24.49 Å³ per atom, 4.89 g/cm³", "Neighbours: Zn has 4 Se at 2.51 Å [ZnSe₄ tetrahedron]. Se has 4 Zn at 2.51 Å.", "Formation energy: −0.691 eV per atom, from hcp Zn (space group P6_3/mmc) and trigonal Se (space group P3_121).", "Magnetism: no moments survive from a start with parallel spins.", "Band gap (RPBE): 1.17 eV, direct, at Γ."]}, "run_times": {"this_calculation": ["RPBE single point, 2 runs (2 atoms): 1 s (6×6×6 k-mesh, spin-polarised) and 1 s (9×9×9 k-mesh) on 4 vCPUs (Intel Xeon).", "RPBE relaxation (2 atoms, 6×6×6 k-mesh, 5 steps): 4 s on 4 vCPUs (Intel Xeon).", "RPBE single point with band energies, 2 runs (2 atoms, 6×6×6 k-mesh): 2 s (bands at 45 k-points) and 2 s (bands at 2 k-points) on 4 vCPUs (Intel Xeon).", "Together these used 40 vCPU-seconds."]}}